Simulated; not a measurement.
{"formula": "CaLaGa3", "space_group": "Cmcm", "property": "orbital make-up of the electronic states", "method": {"name": "r²SCAN, with Löwdin's projections of the states", "program": "our DFT code", "known_error": "In our tests on 61 crystals, our DFT code and VASP agreed within 0.05 eV on a centre and 1 point on a share nine times in ten, but another choice of orbitals often changes a share by 10 to 60% of itself, and typically moves a centre by 0.1 eV, or by 0.3 for an early metal's d and 0.7 for a metal's p."}, "notes": ["Our DFT code projects the states on free atoms' orbitals, made orthogonal by Löwdin's method, and our own script averages over energy, so counts and shares are approximate.", "A shell's centre is the mean energy of the middle 80% of its filled states, over all its element's atoms, and its marks are the means around their 10% and 90% points. Its count includes its share of the bonds, so a formally empty shell has one too.", "Energies are from the Fermi level, and states are counted down to −12 eV, or −17 for La 5d, Ga 4s and Ga 4p. A shell may have gaps between its marks, so its centre is a mean and needn't be a level. Weight in a distant band can pull a mark far out, and the centre too.", "Densities of states are of both spins, and are converged to about 5%, except beside narrow peaks and in dips. Those at the Fermi level are averaged over about 0.1 eV, so beside a steep edge they take in its tail.", "The rest of the states lies in shells that aren't named, such as most elements' outer s, or in no orbital, as between the atoms. Most metals' empty p shells aren't projected on, so their neighbours' counts and shares take in part of that weight.", "The empty d shell of Ca is projected on for the shares, and not for the counts.", "The d shells of Ca and La are wide enough to take in part of the neighbours' states, so their weight in the filled states and at the Fermi level can be too high.", "The f shell of La is empty in the free atom, so its count is mixed in from other states, and its weight in the filled states and at the Fermi level depends much on the projection."], "structure": {"cell": {"a": 4.449, "b": 26.17, "c": 4.28}, "sites": [["Ca", "4c", 0, 0.2043, 0.25], ["La", "4c", 0, 0.9283, 0.25], ["Ga", "4c", 0, 0.329, 0.25], ["Ga", "4c", 0, 0.524, 0.25], ["Ga", "4c", 0, 0.6191, 0.25]], "relaxed_in": "r²SCAN", "starting_structure": "a calculated one from the Alexandria database"}, "values": {"filled_shells": {"La 5d": {"electrons_per_atom": 2.0, "centre_eV": -1.77, "lower_mark_eV": -6.6, "upper_mark_eV": -0.2}, "La 4f": {"electrons_per_atom": 0.1, "centre_eV": -1.35, "lower_mark_eV": -4.7, "upper_mark_eV": -0.2}, "Ga 4s": {"electrons_per_atom": 1.1, "centre_eV": -6.29, "lower_mark_eV": -8.3, "upper_mark_eV": -2.8}, "Ga 4p": {"electrons_per_atom": 2.5, "centre_eV": -1.97, "lower_mark_eV": -6.2, "upper_mark_eV": -0.4}}, "states_at_the_fermi_level_per_eV_per_atom": 0.51, "mean_states_per_eV_per_atom_in_ranges_from_the_fermi_level": {"−1.5 to 0 eV": 0.72, "−0.3 to 0 eV": 0.56, "0 to 0.3 eV": 0.43, "0 to 1.5 eV": 0.43}, "shares_at_the_fermi_level_percent": {"Ga 4p": 43, "La 5d": 34, "Ca 3d": 16, "La 4f": 3, "Ga 4s": 1, "the rest": 3}, "states_at_the_fermi_level_per_eV_per_atom_of_its_element": {"Ca 3d": 0.4, "La 5d": 0.86, "La 4f": 0.067, "Ga 4s": 0.012, "Ga 4p": 0.37}}, "ground_state": {"method": "r²SCAN", "program": "our DFT code", "energy_above_hull_meV_per_atom": 0, "magnetic_order": "none"}, "notes_on_the_results": {"notes": ["Within 1.5 eV of the Fermi level the density of states, per eV and atom and averaged over about 0.1 eV, is highest (1.13) at −0.75 eV. It stays above half of that from −1.08 to −0.18 eV. Within 1.5 eV of the Fermi level it is lowest (0.21) at +0.80 eV."]}, "run_times": {"this_property": ["Our DFT code, r²SCAN single point with density of states, 2 runs (10 atoms, 8×8×8 k-mesh, 15×15×15 k-mesh for the density of states): 57 to 59 s each on 16 vCPUs (AMD EPYC).", "Of these, the runs added for the analysis of the shells (methods run: r²SCAN) used 15 vCPU-minutes.", "Of these, the runs added for the analysis of the Fermi level (methods run: r²SCAN) used 16 vCPU-minutes.", "A calculation may also rest on runs that weren't added for it."]}}